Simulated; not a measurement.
{"formula": "Sr2MnTeO6", "space_group": "I4/m", "property": "dielectric response", "method": {"name": "r²SCAN+U (U = 1.7 eV on Mn) finite displacements for the vibrations and the Born charges, by forces and Berry phases, and HSE06 perturbation theory for the electronic permittivity, at 0 K, in its magnetic order", "program": "dft", "known_error": "In our tests of this method on magnetic insulators in which HSE06 gave a value, most of them with a U, the electronic permittivity was typically 5% from the measured one (12 crystals, whose mean errors reached 10%), and the static one typically 7% (15, many measured at room temperature, whose mean errors reached 21%)."}, "notes": ["Perturbation theory here doesn't take r²SCAN with spin, so the electronic permittivity is HSE06's, on the same structure.", "The indices and the reflectance, at normal incidence, hold well below the gap and above the vibrations, and the polarisability is by Clausius and Mossotti's relation. A single permittivity is a mean over directions, and the single index and the reflectance follow from the mean electronic permittivity. The principal indices are listed lowest first, and the birefringence is their spread.", "Tensors have x along a and y in the plane of a and b, and a Born tensor is that of the atom at its site's listed position, with a row for each direction of the field. An element's sites are numbered in the structure's order.", "The listed frequencies are harmonic, at Γ and transverse, with each degenerate set given once, and a negative one is imaginary. Stability away from Γ wasn't calculated.", "The values leave out spin–orbit coupling.", "The remaining notes are on the crystal's structure and ground state.", "In our tests on oxides of divalent Mn or Ni, the gap in r²SCAN with a U was mostly too narrow, by up to 1.8 eV.", "r²SCAN+U can choose the wrong magnetic order, or give one to a crystal that really has none."], "values": {"static_permittivity": null, "electronic_permittivity": 3.84, "ionic_permittivity": null, "refractive_index": 1.96, "principal_refractive_indices": [1.948, 1.948, 1.984], "birefringence": 0.035, "reflectance_below_the_gap": 0.105, "electronic_polarisability_Å3_per_formula_unit": 15.1, "static_permittivity_tensor": null, "electronic_permittivity_tensor": [[3.8, 0, 0], [0, 3.8, 0], [0, 0, 3.93]], "born_charges_e": [{"site": "Sr", "mean": 2.53, "tensor": [[2.46, -0.03, 0], [0.03, 2.46, 0], [0, 0, 2.67]]}, {"site": "Mn", "mean": 2.67, "tensor": [[2.67, 0.11, 0], [-0.11, 2.67, 0], [0, 0, 2.66]]}, {"site": "Te", "mean": 4.87, "tensor": [[4.88, -0.22, 0], [0.22, 4.88, 0], [0, 0, 4.83]]}, {"site": "O1", "mean": -2.08, "tensor": [[-1.73, 0.02, 0], [-0.02, -1.73, 0], [0, 0, -2.78]]}, {"site": "O2", "mean": -2.11, "tensor": [[-2.43, -0.47, 0], [-0.53, -2.08, 0], [0, 0, -1.82]]}], "infrared_active_frequencies_cm-1": [130, 160, 220, 227, 267, 366, 371, 637, 638], "permittivity_that_each_adds": null, "other_optical_frequencies_cm-1": [-43, 137, 144, 196, 292, 406, 417, 567, 569, 686], "highest_polar_longitudinal_frequency_cm-1": 722}, "structure": {"cell": {"a": 5.651, "c": 8.146}, "sites": [["Sr", "4d", 0, 0.5, 0.25], ["Mn", "2a", 0, 0, 0], ["Te", "2b", 0, 0, 0.5], ["O", "4e", 0, 0, 0.2627], ["O", "8h", 0.2168, 0.3093, 0]], "relaxed_in": "r²SCAN+U (U = 1.7 eV on Mn)", "starting_structure": "a calculated one from the Open Quantum Materials Database"}, "ground_state": {"method": "r²SCAN+U", "program": "dft", "energy_above_hull_meV_per_atom": 0, "magnetic_order": "antiferromagnetic"}, "notes_on_the_results": {"notes": ["The static permittivity is too unsure to count as a result. A vibration at Γ is imaginary, at 43i cm⁻¹, so in r²SCAN+U the crystal would distort, unless zero-point motion or heat holds it. The ions' response holds only at a minimum. As calculated, the static permittivity would be 17.2 in the plane of a and b and 14.4 along c, with a mean of 16.2.", "The lowest optical vibration's kinetic energy is 91% O, and the highest one's 100% O.", "By site, the lowest vibration's kinetic energy is 52% O1 and 39% O2.", "The structure's symmetry forbids piezoelectricity.", "For comparison, the crystal was relaxed again and calculated wholly in PBEsol, with a U of 3.9 eV on Mn. Its volume there is 0.5% smaller. Its gap on the k-mesh is then 1.42 eV. That gives a mean electronic permittivity of 4.50 and no firm static one, with the lowest vibration at 58i cm⁻¹. That relaxation, and any run in PBEsol with phonons or Berry phases, count in this record's times, but not in its values."]}, "run_times": {"this_property": ["r²SCAN+U finite-difference Γ-point phonons with their ground state (20 atoms, 64 k-points, spin-polarised): 4.5 min on 16 vCPUs (Intel Xeon).", "r²SCAN+U single point with Berry-phase polarisation, 14 runs (20 atoms, 100 k-points, spin-polarised): 10 to 46 s each on 16 vCPUs, summing to 7.2 min.", "HSE06 single point (20 atoms, 36 k-points, spin-polarised): 87 s on 16 vCPUs (Intel Xeon).", "HSE06 DFPT permittivity and Born charges with their ground state (20 atoms, 36 k-points, further k-points of its own for the field's response, spin-polarised): 3.9 min on 32 vCPUs (Intel Xeon).", "PBEsol+U single point, 2 runs (20 atoms, spin-polarised): 10 s (36 k-points) and 21 s (150 k-points) on 4 vCPUs (AMD EPYC).", "PBEsol+U relaxation (20 atoms, 36 k-points, spin-polarised, 5 steps): 8 s on 16 vCPUs (AMD EPYC).", "PBEsol+U single point with band energies, 2 runs (20 atoms, 150 k-points, spin-polarised): 8 s (bands at 12 k-points) and 15 s (bands at 51 k-points) on 16 vCPUs (AMD EPYC).", "PBEsol+U DFPT Γ-point phonons, permittivity and Born charges with their ground state (20 atoms, 96 k-points, further k-points of its own for the field's response, spin-polarised): 3.2 min on 16 vCPUs (Intel Xeon).", "Together these used 6.6 vCPU-hours."]}}